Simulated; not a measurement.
{"material": "TaGe₂ on H-terminated diamond(001)", "family": "contacts to diamond", "design": {"semiconductor": "diamond", "face": "(001)", "contact": "TaGe2", "termination": "H"}, "name": "TaGe₂ on H-terminated diamond(001)", "semiconductor": "diamond", "semiconductor_face": "(001)", "contact": "TaGe2", "contact_structure": "CrSi₂ type", "contact_space_group": "P6_222", "spin": "none, so any magnetic order is left out", "terminating_element": "H", "segregated_element": null, "method": "Periodic cells of alternating semiconductor and contact, each with two interfaces and its own orientation of the contact, which takes the strain. The learned potential PET-MAD chose each cell's endings and arrangement. Our DFT code then relaxed all but the semiconductor's middle in r²SCAN (PAW, 480 eV). The shape in which the cell was searched couldn't hold the diamond's dimers in straight rows, so after its relaxation it was doubled, its dimers were aligned, and the potential and then r²SCAN relaxed it again, on the same k-points. A barrier joins r²SCAN's Fermi level to the bulk's HSE06 band edges through the electrostatic potential in that middle, with spin–orbit coupling in the valence edge. It and the interface energy are means of the cell's two interfaces. The interface energy is against the bulk semiconductor and the strained contact, whose strain energy is the learned potential's, at the chemical potentials given, which are in the middle of any range that is left free, and against the pure element for any added atoms. That with no reservoir has each cell at the potentials that favour it least, of those that the two crystals allow. A relaxation has settled once its forces are under 0.12 eV/Å and the next step promises under 0.03 eV, or once they are under 0.35 eV/Å and two steps have gained under 0.03 eV.", "check_against_measurements": {"summary": "This method failed its comparison with measurements on such contacts. Against published hole barriers of 38 contacts on bare or terminated diamond, it was 0.62 eV off (root mean square), and 0.31 eV too high on average. The difference between two contacts or terminations was 0.66 eV off, which ties with the 0.67 eV of predicting none. Compounds and interface energies are unchecked. That comparison came before terminated faces were made to keep their order, and a rerun of most of those cases was no better. The calculated gap is 5.30 eV, against a measured 5.47 (as quoted by Baumann and Nemanich, Journal of Applied Physics 83, 2072, 1998). So these values are this method's, and aren't known to be a real contact's.", "properties": {}}, "notes": ["with one cell, the barrier is that of the arrangement found, and another search could give a different one", "every interface is clean and at 0 K; the search lets the outer 3 to 4 Å of each crystal mix, which for a reactive metal can take up most or all of the contact, as that may be only 11 Å thick", "the search is short and can miss the lowest arrangement, and the barriers have no image lowering or band bending", "the k-mesh is shifted to leave out the zone's centre, so states at a band's very edge aren't sampled; a negative barrier means that the Fermi level lies in the band, and its size is rough", "VASP supplied the band edges' small steps from the k-mesh to the true extrema, and the spin–orbit shift", "each face has one terminating atom for each of its outer atoms, and the search favoured arrangements that keep that layer on it under the contact"], "caution": "Some of these results are doubtful; see the notes after them.", "electron_barrier_eV": 4.96, "hole_barrier_eV": 0.33, "hse06_band_gap_eV": 5.3, "interface_energy_J_per_m2": 1.58, "interface_energy_with_no_reservoir_J_per_m2": 1.7, "values_are": "means over the cells", "cells_without_a_result": 0, "barrier_standard_error_eV": 0.14, "barrier_standard_error_is": "from the difference between a cell's two interfaces", "chemical_potentials_against_the_elements_eV": {"C": 0.0, "Ta": -0.3, "Ge": -0.15}, "cells": [{"contact_face": "(10-11)", "contact_strains_percent": [1.3, -5.6], "area_angstrom2": 76.1, "formula": "C240H24Ge44Ta18", "electron_barrier_eV": 4.96, "hole_barrier_eV": 0.33, "interface_energy_J_per_m2": 1.58, "rough_electron_barriers_at_the_semiconductors_upper_and_lower_faces_from_the_field_in_its_middle_eV": [4.82, 5.1], "k_mesh": [6, 2, 1], "largest_force_eV_per_angstrom": 0.098, "relaxation_settled": true, "thickest_mixed_layer_angstrom": 0.0, "contact_atoms": 62, "contact_atoms_over_3.6_angstrom_from_the_semiconductors": 62, "structure_from_the_learned_potential": {"lattice_angstrom": [[-5.035, 0.0, 0.0], [-5.035, -15.106, 0.0], [-1.383, -3.592, 36.068]], "species": ["Ta", "Ge", "Ta", "Ta", "Ge", "Ge", "Ge", "Ge", "Ge", "H", "H", "H", "H", "H", "H", "C", "C", "C", "C", "C", "C", "C", "C", "C", "C", "C", "C", "C", "C", "C", "C", "C", "C", "C", "C", "C", "C", "C", "C", "C", "C", "C", "C", "C", "C", "C", "C", "C", "C", "C", "C", "C", "C", "C", "C", "C", "C", "C", "C", "C", "C", "C", "C", "C", "C", "C", "C", "C", "C", "C", "C", "C", "C", "C", "C", "C", "C", "C", "C", "C", "C", "C", "C", "C", "C", "C", "C", "C", "C", "C", "C", "C", "C", "C", "C", "C", "C", "C", "C", "C", "C", "C", "C", "C", "C", "C", "C", "C", "C", "C", "C", "C", "C", "C", "C", "C", "C", "C", "C", "C", "C", "C", "C", "C", "C", "C", "C", "C", "C", "C", "C", "C", "C", "C", "C", "H", "H", "H", "H", "H", "H", "Ge", "Ge", "Ge", "Ge", "Ge", "Ta", "Ta", "Ta", "Ge", "Ge", "Ge", "Ge", "Ge", "Ge", "Ta", "Ta", "Ta", "Ge", "Ge", "Ge", "Ge", "Ge", "Ta", "Ge", "Ta", "Ta", "Ge", "Ge", "Ge", "Ge", "Ge", "H", "H", "H", "H", "H", "H", "C", "C", "C", "C", "C", "C", "C", "C", "C", "C", "C", "C", "C", "C", "C", "C", "C", "C", "C", "C", "C", "C", "C", "C", "C", "C", "C", "C", "C", "C", "C", "C", "C", "C", "C", "C", "C", "C", "C", "C", "C", "C", "C", "C", "C", "C", "C", "C", "C", "C", "C", "C", "C", "C", "C", "C", "C", "C", "C", "C", "C", "C", "C", "C", "C", "C", "C", "C", "C", "C", "C", "C", "C", "C", "C", "C", "C", "C", "C", "C", "C", "C", "C", "C", "C", "C", "C", "C", "C", "C", "C", "C", "C", "C", "C", "C", "C", "C", "C", "C", "C", "C", "C", "C", "C", "C", "C", "C", "C", "C", "C", "C", "C", "C", "C", "C", "C", "C", "C", "C", "H", "H", "H", "H", "H", "H", "Ge", "Ge", "Ge", "Ge", "Ge", "Ta", "Ta", "Ta", "Ge", "Ge", "Ge", "Ge", "Ge", "Ge", "Ta", "Ta", "Ta", "Ge", "Ge", "Ge", "Ge", "Ge"], "cartesian_positions_angstrom": [[-3.491, -5.177, -13.654], [-1.023, -0.201, -13.575], [-4.69, -2.371, -13.116], [-6.038, -7.061, -12.45], [-5.91, -4.5, -12.132], [-1.976, -1.583, -11.524], [-3.61, -6.363, -11.151], [-3.455, -3.709, -11.014], [-4.609, -1.16, -10.564], [-5.012, -5.038, -8.068], [-2.542, 0.003, -8.054], [-2.543, -5.041, -8.055], [-2.558, -2.522, -8.068], [0.016, -0.001, -8.047], [-5.005, -2.516, -8.074], [-2.972, -2.524, -7.057], [-4.586, -5.033, -7.061], [-4.59, -2.52, -7.066], [-2.972, -5.036, -7.051], [-4.583, -7.548, -7.053], [-2.965, -7.546, -7.054], [-2.616, -6.29, -6.238], [-2.609, -3.779, -6.244], [-4.935, -6.287, -6.243], [-2.614, -1.266, -6.245], [-4.944, -1.268, -6.243], [-4.939, -3.774, -6.246], [-3.776, -3.77, -5.26], [-3.778, -1.264, -5.26], [-3.777, -6.29, -5.256], [-6.292, -6.289, -5.423], [-1.255, -3.781, -5.429], [-1.26, -1.259, -5.428], [-3.777, -2.517, -4.415], [-3.776, -0.008, -4.406], [-3.777, -5.025, -4.405], [-6.294, -5.034, -4.489], [-3.777, -7.554, -4.406], [-1.259, -2.52, -4.5], [-5.036, -5.036, -3.561], [-5.036, -2.518, -3.561], [-2.518, -5.036, -3.561], [-2.518, -2.518, -3.561], [-2.518, 0.0, -3.561], [0.0, 0.0, -3.561], [-5.036, -3.777, -2.67], [-5.036, -1.259, -2.67], [-2.518, -3.777, -2.67], [-2.518, -1.259, -2.67], [-5.036, -6.294, -2.67], [-2.518, -6.294, -2.67], [-3.777, -6.294, -1.78], [-3.777, -3.777, -1.78], [-6.294, -6.294, -1.78], [-6.294, -3.777, -1.78], [-1.259, -1.259, -1.78], [-3.777, -1.259, -1.78], [-3.777, -5.036, -0.89], [-3.777, -2.518, -0.89], [-6.294, -5.036, -0.89], [-1.259, -2.518, -0.89], [-1.259, 0.0, -0.89], [-3.777, 0.0, -0.89], [-2.518, -7.553, 0.0], [-2.518, -5.036, 0.0], [-5.036, -7.553, 0.0], [-5.036, -5.036, 0.0], [-5.036, -2.518, 0.0], [-2.518, -2.518, 0.0], [-2.518, -6.294, 0.89], [-2.518, -3.777, 0.89], [-5.036, -6.294, 0.89], [-5.036, -3.777, 0.89], [-5.036, -1.259, 0.89], [-2.518, -1.259, 0.89], [-3.777, -1.259, 1.78], [-6.294, -6.294, 1.78], [-1.259, -1.259, 1.78], [-3.777, -6.294, 1.78], [-3.777, -3.777, 1.78], [-1.259, -3.777, 1.78], [-6.294, -7.553, 2.67], [-6.294, -5.036, 2.67], [-3.777, -7.553, 2.67], [-3.777, -5.036, 2.67], [-3.777, -2.518, 2.67], [-1.259, -2.518, 2.67], [-2.518, -2.518, 3.561], [-5.036, -7.553, 3.561], [-5.036, -2.518, 3.561], [-2.518, -7.553, 3.561], [-2.518, -5.036, 3.561], [-5.036, -5.036, 3.561], [-2.519, -3.779, 4.451], [-2.516, -6.295, 4.451], [-2.518, -1.257, 4.456], [-5.036, -6.296, 4.444], [-5.036, -3.774, 4.448], [-5.037, -1.259, 4.448], [-6.282, -3.778, 5.337], [-3.79, -6.296, 5.336], [-6.28, -6.296, 5.338], [-1.245, -1.258, 5.337], [-3.79, -3.775, 5.339], [-3.792, -1.258, 5.337], [-1.248, -2.517, 6.221], [-6.281, -5.036, 6.225], [-3.788, -5.036, 6.223], [-3.793, -7.553, 6.229], [-3.79, -2.516, 6.223], [-6.281, -7.554, 6.232], [-2.52, -7.553, 7.065], [-5.037, -2.516, 7.162], [-2.517, -5.036, 7.055], [-2.518, -2.515, 7.058], [-5.035, -5.034, 7.166], [-5.037, -7.553, 7.174], [-2.519, -6.292, 7.908], [-5.038, -1.26, 8.088], [-2.516, -3.777, 7.909], [-5.034, -3.77, 8.085], [-2.518, -1.256, 7.907], [-5.036, -6.291, 8.092], [-3.682, -6.294, 8.899], [-1.357, -1.263, 8.897], [-3.68, -3.777, 8.898], [-1.355, -3.776, 8.898], [-3.686, -1.261, 8.896], [-6.392, -6.294, 8.901], [-3.33, -2.517, 9.705], [-6.754, -2.521, 9.705], [-3.33, -5.036, 9.71], [-3.326, -7.555, 9.716], [-6.741, -7.552, 9.725], [-1.717, -5.033, 9.709], [-3.759, -7.556, 10.719], [-3.766, -2.528, 10.706], [-3.734, 0.003, 10.715], [-3.77, -5.033, 10.708], [-1.285, -2.528, 10.709], [-6.32, -5.027, 10.715], [-3.548, -3.904, 13.236], [-2.347, -1.316, 13.71], [-5.022, -6.223, 13.855], [-0.884, -3.444, 14.24], [0.248, -0.537, 14.841], [-2.408, -5.523, 15.146], [-3.543, -2.668, 15.799], [-4.875, -7.408, 16.343], [-4.927, -4.828, 16.279], [-0.958, -1.973, 16.816], [-2.338, -6.708, 17.473], [-2.286, -4.128, 17.567], [-3.523, -1.263, 18.189], [-4.856, -5.94, 18.706], [-4.865, -3.38, 18.79], [-1.031, -0.538, 19.381], [-2.347, -5.245, 19.97], [-2.336, -2.685, 20.06], [-6.043, -7.366, 20.569], [-4.798, -4.5, 21.201], [-4.856, -1.917, 21.292], [-3.477, -6.651, 21.95], [-6.008, -12.728, -13.651], [-3.535, -7.755, -13.572], [-7.204, -9.926, -13.108], [-8.563, -14.614, -12.452], [-8.43, -12.052, -12.125], [-4.469, -9.128, -11.51], [-6.14, -13.917, -11.151], [-5.957, -11.265, -11.012], [-7.084, -8.721, -10.549], [-7.56, -12.586, -8.054], [-5.014, -7.553, -8.058], [-5.021, -12.586, -8.048], [-5.022, -10.069, -8.05], [-2.528, -7.554, -8.055], [-7.562, -10.065, -8.044], [-4.584, -10.067, -7.047], [-7.998, -12.59, -7.052], [-8.001, -10.068, -7.044], [-4.583, -12.591, -7.046], [-8.006, -15.108, -7.048], [-4.586, -15.112, -7.046], [-4.934, -13.854, -6.237], [-4.942, -11.33, -6.241], [-7.649, -13.849, -6.24], [-4.944, -8.805, -6.241], [-7.644, -8.803, -6.241], [-7.643, -11.33, -6.24], [-6.293, -11.335, -5.425], [-6.295, -8.808, -5.427], [-6.292, -13.855, -5.421], [-8.809, -13.848, -5.256], [-3.775, -11.325, -5.26], [-3.776, -8.814, -5.259], [-6.294, -10.071, -4.494], [-6.294, -7.553, -4.494], [-6.295, -12.59, -4.493], [-8.812, -12.585, -4.407], [-6.295, -15.11, -4.491], [-3.776, -10.07, -4.41], [-7.553, -12.589, -3.561], [-7.553, -10.071, -3.561], [-5.035, -12.589, -3.561], [-5.035, -10.071, -3.561], [-5.035, -7.553, -3.561], [-2.518, -7.553, -3.561], [-7.553, -11.33, -2.67], [-7.553, -8.812, -2.67], [-5.035, -11.33, -2.67], [-5.035, -8.812, -2.67], [-7.553, -13.848, -2.67], [-5.035, -13.848, -2.67], [-6.294, -13.848, -1.78], [-6.294, -11.33, -1.78], [-8.812, -13.848, -1.78], [-8.812, -11.33, -1.78], [-3.777, -8.812, -1.78], [-6.294, -8.812, -1.78], [-6.294, -12.589, -0.89], [-6.294, -10.071, -0.89], [-8.812, -12.589, -0.89], [-3.777, -10.071, -0.89], [-3.777, -7.553, -0.89], [-6.294, -7.553, -0.89], [-5.035, -15.106, 0.0], [-5.035, -12.589, 0.0], [-7.553, -15.106, 0.0], [-7.553, -12.589, 0.0], [-7.553, -10.071, 0.0], [-5.035, -10.071, 0.0], [-5.035, -13.848, 0.89], [-5.035, -11.33, 0.89], [-7.553, -13.848, 0.89], [-7.553, -11.33, 0.89], [-7.553, -8.812, 0.89], [-5.035, -8.812, 0.89], [-6.294, -8.812, 1.78], [-8.812, -13.848, 1.78], [-3.777, -8.812, 1.78], [-6.294, -13.848, 1.78], [-6.294, -11.33, 1.78], [-3.777, -11.33, 1.78], [-8.812, -15.106, 2.67], [-8.812, -12.589, 2.67], [-6.294, -15.106, 2.67], [-6.294, -12.589, 2.67], [-6.294, -10.071, 2.67], [-3.777, -10.071, 2.67], [-5.035, -10.071, 3.561], [-7.553, -15.106, 3.561], [-7.553, -10.071, 3.561], [-5.035, -15.106, 3.561], [-5.035, -12.589, 3.561], [-7.553, -12.589, 3.561], [-5.039, -11.332, 4.447], [-5.035, -13.848, 4.449], [-5.037, -8.811, 4.443], [-7.553, -13.849, 4.456], [-7.554, -11.327, 4.452], [-7.553, -8.811, 4.451], [-8.827, -11.33, 5.336], [-6.28, -13.848, 5.338], [-8.827, -13.85, 5.337], [-3.792, -8.811, 5.335], [-6.284, -11.33, 5.34], [-6.28, -8.811, 5.337], [-3.793, -10.071, 6.222], [-8.827, -12.591, 6.221], [-6.282, -12.59, 6.224], [-6.283, -15.107, 6.225], [-6.285, -10.07, 6.226], [-8.826, -15.108, 6.226], [-5.038, -15.106, 7.171], [-7.558, -10.072, 7.056], [-5.036, -12.587, 7.164], [-5.038, -10.069, 7.167], [-7.556, -12.592, 7.058], [-7.555, -15.106, 7.065], [-5.04, -13.844, 8.088], [-7.556, -8.814, 7.906], [-5.04, -11.334, 8.085], [-7.557, -11.33, 7.91], [-5.041, -8.814, 8.093], [-7.555, -13.848, 7.908], [-6.393, -13.844, 8.897], [-3.685, -8.812, 8.899], [-6.395, -11.331, 8.898], [-3.684, -11.331, 8.899], [-6.396, -8.811, 8.901], [-8.722, -13.842, 8.898], [-6.744, -10.072, 9.713], [-8.358, -10.072, 9.707], [-6.76, -12.588, 9.698], [-6.736, -15.106, 9.713], [-8.357, -15.103, 9.703], [-3.332, -12.586, 9.713], [-6.319, -15.105, 10.722], [-6.308, -10.077, 10.715], [-6.309, -7.551, 10.73], [-6.328, -12.577, 10.7], [-3.758, -10.072, 10.711], [-8.795, -12.574, 10.72], [-5.981, -11.426, 13.229], [-4.833, -8.87, 13.703], [-7.51, -13.777, 13.853], [-3.357, -11.009, 14.215], [-2.278, -8.092, 14.832], [-4.908, -13.077, 15.145], [-6.058, -10.213, 15.795], [-7.39, -14.958, 16.348], [-7.434, -12.378, 16.272], [-3.472, -9.526, 16.816], [-4.852, -14.258, 17.474], [-4.798, -11.678, 17.561], [-6.04, -8.817, 18.188], [-7.371, -13.492, 18.704], [-7.38, -10.934, 18.791], [-3.55, -8.091, 19.38], [-4.862, -12.798, 19.968], [-4.853, -10.239, 20.06], [-8.558, -14.917, 20.572], [-7.313, -12.055, 21.204], [-7.373, -9.473, 21.292], [-5.991, -14.204, 21.95]]}, "structure_relaxed_in_r2scan": {"lattice_angstrom": [[-5.035, 0.0, 0.0], [-5.035, -15.106, 0.0], [-1.358, -3.691, 36.513]], "species": ["Ta", "Ge", "Ta", "Ta", "Ge", "Ge", "Ge", "Ge", "Ge", "H", "H", "H", "H", "H", "H", "C", "C", "C", "C", "C", "C", "C", "C", "C", "C", "C", "C", "C", "C", "C", "C", "C", "C", "C", "C", "C", "C", "C", "C", "C", "C", "C", "C", "C", "C", "C", "C", "C", "C", "C", "C", "C", "C", "C", "C", "C", "C", "C", "C", "C", "C", "C", "C", "C", "C", "C", "C", "C", "C", "C", "C", "C", "C", "C", "C", "C", "C", "C", "C", "C", "C", "C", "C", "C", "C", "C", "C", "C", "C", "C", "C", "C", "C", "C", "C", "C", "C", "C", "C", "C", "C", "C", "C", "C", "C", "C", "C", "C", "C", "C", "C", "C", "C", "C", "C", "C", "C", "C", "C", "C", "C", "C", "C", "C", "C", "C", "C", "C", "C", "C", "C", "C", "C", "C", "C", "H", "H", "H", "H", "H", "H", "Ge", "Ge", "Ge", "Ge", "Ge", "Ta", "Ta", "Ta", "Ge", "Ge", "Ge", "Ge", "Ge", "Ge", "Ta", "Ta", "Ta", "Ge", "Ge", "Ge", "Ge", "Ge", "Ta", "Ge", "Ta", "Ta", "Ge", "Ge", "Ge", "Ge", "Ge", "H", "H", "H", "H", "H", "H", "C", "C", "C", "C", "C", "C", "C", "C", "C", "C", "C", "C", "C", "C", "C", "C", "C", "C", "C", "C", "C", "C", "C", "C", "C", "C", "C", "C", "C", "C", "C", "C", "C", "C", "C", "C", "C", "C", "C", "C", "C", "C", "C", "C", "C", "C", "C", "C", "C", "C", "C", "C", "C", "C", "C", "C", "C", "C", "C", "C", "C", "C", "C", "C", "C", "C", "C", "C", "C", "C", "C", "C", "C", "C", "C", "C", "C", "C", "C", "C", "C", "C", "C", "C", "C", "C", "C", "C", "C", "C", "C", "C", "C", "C", "C", "C", "C", "C", "C", "C", "C", "C", "C", "C", "C", "C", "C", "C", "C", "C", "C", "C", "C", "C", "C", "C", "C", "C", "C", "C", "H", "H", "H", "H", "H", "H", "Ge", "Ge", "Ge", "Ge", "Ge", "Ta", "Ta", "Ta", "Ge", "Ge", "Ge", "Ge", "Ge", "Ge", "Ta", "Ta", "Ta", "Ge", "Ge", "Ge", "Ge", "Ge"], "cartesian_positions_angstrom": [[-3.476, -5.124, -13.922], [-1.047, -0.174, -13.865], [-4.688, -2.342, -13.406], [-6.048, -7.044, -12.676], [-5.875, -4.486, -12.434], [-1.869, -1.612, -11.74], [-3.525, -6.266, -11.426], [-3.434, -3.678, -11.303], [-4.492, -1.245, -10.787], [-5.011, -5.034, -8.061], [-2.539, 0.0, -8.064], [-2.538, -5.036, -8.061], [-2.538, -2.516, -8.063], [0.022, 0.001, -8.057], [-5.01, -2.517, -8.057], [-2.962, -2.518, -7.054], [-4.587, -5.036, -7.053], [-4.584, -2.518, -7.051], [-2.963, -5.036, -7.055], [-4.589, -7.552, -7.053], [-2.966, -7.552, -7.054], [-2.609, -6.294, -6.242], [-2.608, -3.777, -6.243], [-4.945, -6.293, -6.241], [-2.608, -1.258, -6.243], [-4.942, -1.259, -6.241], [-4.942, -3.776, -6.241], [-3.775, -3.775, -5.252], [-3.774, -1.259, -5.252], [-3.776, -6.292, -5.254], [-6.296, -6.292, -5.432], [-1.257, -3.777, -5.431], [-1.257, -1.256, -5.431], [-3.776, -2.517, -4.402], [-3.776, 0.0, -4.403], [-3.777, -5.034, -4.403], [-6.294, -5.035, -4.502], [-3.777, -7.552, -4.405], [-1.259, -2.517, -4.504], [-5.036, -5.036, -3.561], [-5.036, -2.518, -3.561], [-2.518, -5.036, -3.561], [-2.518, -2.518, -3.561], [-2.518, 0.0, -3.561], [0.0, 0.0, -3.561], [-5.036, -3.777, -2.67], [-5.036, -1.259, -2.67], [-2.518, -3.777, -2.67], [-2.518, -1.259, -2.67], [-5.036, -6.294, -2.67], [-2.518, -6.294, -2.67], [-3.777, -6.294, -1.78], [-3.777, -3.777, -1.78], [-6.294, -6.294, -1.78], [-6.294, -3.777, -1.78], [-1.259, -1.259, -1.78], [-3.777, -1.259, -1.78], [-3.777, -5.036, -0.89], [-3.777, -2.518, -0.89], [-6.294, -5.036, -0.89], [-1.259, -2.518, -0.89], [-1.259, 0.0, -0.89], [-3.777, 0.0, -0.89], [-2.518, -7.553, 0.0], [-2.518, -5.036, 0.0], [-5.036, -7.553, 0.0], [-5.036, -5.036, 0.0], [-5.036, -2.518, 0.0], [-2.518, -2.518, 0.0], [-2.518, -6.294, 0.89], [-2.518, -3.777, 0.89], [-5.036, -6.294, 0.89], [-5.036, -3.777, 0.89], [-5.036, -1.259, 0.89], [-2.518, -1.259, 0.89], [-3.777, -1.259, 1.78], [-6.294, -6.294, 1.78], [-1.259, -1.259, 1.78], [-3.777, -6.294, 1.78], [-3.777, -3.777, 1.78], [-1.259, -3.777, 1.78], [-6.294, -7.553, 2.67], [-6.294, -5.036, 2.67], [-3.777, -7.553, 2.67], [-3.777, -5.036, 2.67], [-3.777, -2.518, 2.67], [-1.259, -2.518, 2.67], [-2.518, -2.518, 3.561], [-5.036, -7.553, 3.561], [-5.036, -2.518, 3.561], [-2.518, -7.553, 3.561], [-2.518, -5.036, 3.561], [-5.036, -5.036, 3.561], [-2.517, -3.777, 4.456], [-2.518, -6.295, 4.456], [-2.518, -1.258, 4.456], [-5.036, -6.294, 4.446], [-5.035, -3.777, 4.445], [-5.035, -1.258, 4.446], [-6.279, -3.776, 5.341], [-3.792, -6.293, 5.34], [-6.28, -6.295, 5.34], [-1.245, -1.259, 5.342], [-3.791, -3.776, 5.341], [-3.792, -1.259, 5.343], [-1.243, -2.518, 6.231], [-6.279, -5.036, 6.229], [-3.79, -5.035, 6.23], [-3.791, -7.552, 6.228], [-3.791, -2.518, 6.231], [-6.28, -7.553, 6.23], [-2.518, -7.553, 7.066], [-5.035, -2.516, 7.176], [-2.517, -5.035, 7.068], [-2.517, -2.518, 7.066], [-5.035, -5.034, 7.177], [-5.035, -7.552, 7.176], [-2.516, -6.295, 7.919], [-5.034, -1.258, 8.101], [-2.516, -3.776, 7.918], [-5.033, -3.774, 8.103], [-2.516, -1.258, 7.916], [-5.034, -6.294, 8.103], [-3.684, -6.294, 8.912], [-1.348, -1.258, 8.909], [-3.683, -3.776, 8.909], [-1.349, -3.776, 8.91], [-3.684, -1.258, 8.906], [-6.384, -6.295, 8.912], [-3.328, -2.516, 9.717], [-6.743, -2.517, 9.72], [-3.327, -5.035, 9.72], [-3.328, -7.552, 9.724], [-6.742, -7.553, 9.724], [-1.706, -5.035, 9.722], [-3.756, -7.552, 10.73], [-3.754, -2.518, 10.723], [-3.754, -0.001, 10.726], [-3.756, -5.037, 10.725], [-1.285, -2.519, 10.729], [-6.318, -5.035, 10.73], [-3.446, -3.724, 13.398], [-2.272, -1.278, 13.923], [-4.944, -6.254, 13.997], [-0.839, -3.364, 14.43], [0.213, -0.525, 15.072], [-2.377, -5.511, 15.265], [-3.529, -2.667, 16.003], [-4.862, -7.464, 16.5], [-4.894, -4.852, 16.445], [-0.96, -2.001, 17.012], [-2.333, -6.719, 17.628], [-2.274, -4.165, 17.723], [-3.522, -1.266, 18.395], [-4.885, -6.0, 18.876], [-4.833, -3.426, 18.949], [-0.989, -0.566, 19.566], [-2.339, -5.29, 20.15], [-2.333, -2.713, 20.217], [-6.035, -7.437, 20.721], [-4.794, -4.543, 21.385], [-4.836, -1.98, 21.481], [-3.471, -6.705, 22.097], [-5.994, -12.676, -13.919], [-3.565, -7.729, -13.864], [-7.206, -9.896, -13.399], [-8.57, -14.598, -12.677], [-8.392, -12.04, -12.428], [-4.373, -9.16, -11.731], [-6.049, -13.821, -11.423], [-5.943, -11.232, -11.3], [-6.99, -8.805, -10.779], [-7.57, -12.586, -8.061], [-5.015, -7.555, -8.06], [-5.015, -12.588, -8.059], [-5.014, -10.069, -8.061], [-2.538, -7.554, -8.059], [-7.572, -10.07, -8.061], [-4.588, -10.07, -7.054], [-7.998, -12.589, -7.056], [-7.999, -10.071, -7.056], [-4.587, -12.589, -7.053], [-7.999, -15.105, -7.056], [-4.586, -15.105, -7.051], [-4.944, -13.847, -6.241], [-4.944, -11.33, -6.243], [-7.643, -13.847, -6.243], [-4.945, -8.812, -6.242], [-7.644, -8.811, -6.244], [-7.643, -11.329, -6.244], [-6.294, -11.328, -5.431], [-6.296, -8.812, -5.431], [-6.293, -13.848, -5.431], [-8.81, -13.847, -5.254], [-3.775, -11.328, -5.255], [-3.776, -8.81, -5.255], [-6.294, -10.07, -4.501], [-6.294, -7.551, -4.504], [-6.294, -12.588, -4.504], [-8.812, -12.587, -4.405], [-6.295, -15.105, -4.502], [-3.777, -10.069, -4.405], [-7.553, -12.589, -3.561], [-7.553, -10.071, -3.561], [-5.035, -12.589, -3.561], [-5.035, -10.071, -3.561], [-5.035, -7.553, -3.561], [-2.518, -7.553, -3.561], [-7.553, -11.33, -2.67], [-7.553, -8.812, -2.67], [-5.035, -11.33, -2.67], [-5.035, -8.812, -2.67], [-7.553, -13.848, -2.67], [-5.035, -13.848, -2.67], [-6.294, -13.848, -1.78], [-6.294, -11.33, -1.78], [-8.812, -13.848, -1.78], [-8.812, -11.33, -1.78], [-3.777, -8.812, -1.78], [-6.294, -8.812, -1.78], [-6.294, -12.589, -0.89], [-6.294, -10.071, -0.89], [-8.812, -12.589, -0.89], [-3.777, -10.071, -0.89], [-3.777, -7.553, -0.89], [-6.294, -7.553, -0.89], [-5.035, -15.106, 0.0], [-5.035, -12.589, 0.0], [-7.553, -15.106, 0.0], [-7.553, -12.589, 0.0], [-7.553, -10.071, 0.0], [-5.035, -10.071, 0.0], [-5.035, -13.848, 0.89], [-5.035, -11.33, 0.89], [-7.553, -13.848, 0.89], [-7.553, -11.33, 0.89], [-7.553, -8.812, 0.89], [-5.035, -8.812, 0.89], [-6.294, -8.812, 1.78], [-8.812, -13.848, 1.78], [-3.777, -8.812, 1.78], [-6.294, -13.848, 1.78], [-6.294, -11.33, 1.78], [-3.777, -11.33, 1.78], [-8.812, -15.106, 2.67], [-8.812, -12.589, 2.67], [-6.294, -15.106, 2.67], [-6.294, -12.589, 2.67], [-6.294, -10.071, 2.67], [-3.777, -10.071, 2.67], [-5.035, -10.071, 3.561], [-7.553, -15.106, 3.561], [-7.553, -10.071, 3.561], [-5.035, -15.106, 3.561], [-5.035, -12.589, 3.561], [-7.553, -12.589, 3.561], [-5.036, -11.33, 4.445], [-5.036, -13.848, 4.446], [-5.036, -8.812, 4.446], [-7.553, -13.848, 4.456], [-7.554, -11.329, 4.456], [-7.553, -8.812, 4.456], [-8.828, -11.33, 5.341], [-6.28, -13.846, 5.342], [-8.827, -13.847, 5.342], [-3.791, -8.812, 5.34], [-6.28, -11.33, 5.341], [-6.28, -8.811, 5.34], [-3.791, -10.07, 6.229], [-8.828, -12.588, 6.231], [-6.28, -12.587, 6.232], [-6.28, -15.106, 6.23], [-6.28, -10.07, 6.23], [-8.826, -15.106, 6.231], [-5.036, -15.105, 7.176], [-7.554, -10.07, 7.068], [-5.036, -12.588, 7.176], [-5.036, -10.07, 7.177], [-7.554, -12.587, 7.067], [-7.553, -15.106, 7.067], [-5.036, -13.846, 8.101], [-7.554, -8.81, 7.919], [-5.036, -11.33, 8.103], [-7.555, -11.329, 7.919], [-5.035, -8.81, 8.103], [-7.553, -13.847, 7.917], [-6.386, -13.846, 8.908], [-3.686, -8.811, 8.913], [-6.387, -11.329, 8.909], [-3.686, -11.329, 8.912], [-6.386, -8.811, 8.91], [-8.722, -13.847, 8.909], [-6.743, -10.07, 9.719], [-8.363, -10.07, 9.722], [-6.744, -12.588, 9.719], [-6.743, -15.105, 9.719], [-8.364, -15.106, 9.719], [-3.329, -12.589, 9.721], [-6.317, -15.106, 10.725], [-6.315, -10.068, 10.724], [-6.315, -7.555, 10.73], [-6.317, -12.587, 10.724], [-3.755, -10.07, 10.729], [-8.79, -12.585, 10.728], [-5.909, -11.255, 13.39], [-4.767, -8.827, 13.922], [-7.436, -13.809, 13.999], [-3.33, -10.931, 14.424], [-2.305, -8.074, 15.062], [-4.881, -13.069, 15.26], [-6.051, -10.216, 15.996], [-7.381, -15.017, 16.505], [-7.404, -12.407, 16.446], [-3.474, -9.554, 17.005], [-4.851, -14.271, 17.629], [-4.788, -11.716, 17.717], [-6.038, -8.82, 18.391], [-7.404, -13.553, 18.88], [-7.35, -10.98, 18.949], [-3.506, -8.121, 19.562], [-4.86, -12.843, 20.148], [-4.851, -10.268, 20.215], [-8.552, -14.987, 20.725], [-7.312, -12.098, 21.388], [-7.354, -9.534, 21.479], [-5.987, -14.257, 22.101]]}}], "notes_on_the_results": {"notes": ["at hole barriers under 0.59 eV the Fermi level is inside r²SCAN's own valence band, whose holes may hold the barrier up", "the search could add or remove atoms at the chemical potentials given, as if from a reservoir, and the interface energy includes what that gained; had the two crystals been their only source, with pure elements left over, the same cells would give 1.70 J/m², or less if those elements reacted in turn"]}, "run_times": ["structure search with the learned potential PET-MAD (163 atoms): 1,268 s on 16 vCPUs (AMD EPYC).", "r²SCAN relaxation in our DFT code (163 atoms): 183 s on 16 vCPUs (AMD EPYC).", "relaxation with the learned potential PET-MAD (326 atoms): 219 s on 16 vCPUs (Intel Xeon).", "r²SCAN relaxation in our DFT code (326 atoms): 3,460 s on 16 vCPUs (Intel Xeon).", "r²SCAN single point in our DFT code (326 atoms): 706 s on 16 vCPUs (Intel Xeon)."]}